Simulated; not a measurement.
{"series": "Ions by the loss of Cl from SiClₙ(NH3), in the gas", "what_changes": "the number of Cl ligands, n", "about": "These values are gathered from the members' own records, and the series may have further members that aren't given here. A pair of members is compared in the methods that have both. The methods disagree on it if two put it in opposite orders, each by more than any stated margin, and it's otherwise too close to tell if one is within that margin. Signs are counted likewise. A percentage is null where the mean size is within the margin. Agreement between methods doesn't show that they're right.", "quantities": [{"quantity": "the threshold at 0 K of dissociative attachment, with the electron on what is lost, in eV"}, {"quantity": "the threshold at 0 K of dissociative ionisation, in eV", "methods_and_checks": ["A threshold is the least energy that an electron has to bring for the parts at rest, with no barrier or resonance calculated, and a negative one means that the step gives out energy. Single points in PySCF, in a triple-zeta basis with diffuse functions (quadruple zeta for CCSD(T)), on ωB97X-D3(BJ) structures, with a shared spin–orbit shift and, unless the value is vertical, zero-point energy. A member may never have been made. Each ion has the lowest form that any start reached. Other isomers weren't searched for, and may lie lower. The check that follows covers only the members that are marked as within it. On 16 measured thresholds of dissociative ionisation (of halomethanes, three hydrides and three carbonyls), ωB97M-V is off by a mean of 0.25 eV (2.1%), which passes the limit of 3% that was set beforehand, as do its trends."], "members": [{"member": "e⁻ + SiCl(NH3) → Si(NH3)⁺ + Cl + 2 e⁻", "ωB97M-V": 10.67, "PBE0-D3(BJ)": 10.81, "r²SCAN-D4": 10.91, "B2GP-PLYP-D3(BJ)": 10.61, "CCSD(T)": 10.67}, {"member": "e⁻ + SiCl2(NH3) → SiCl(NH3)⁺ + Cl + 2 e⁻", "ωB97M-V": 10.57, "PBE0-D3(BJ)": 10.67, "r²SCAN-D4": 10.72, "B2GP-PLYP-D3(BJ)": 10.54, "CCSD(T)": 10.58}, {"member": "e⁻ + SiCl3(NH3) → SiCl2(NH3)⁺ + Cl + 2 e⁻", "ωB97M-V": 10.06, "PBE0-D3(BJ)": 10.05, "r²SCAN-D4": 10.09, "B2GP-PLYP-D3(BJ)": 9.95, "CCSD(T)": 9.99}], "agreement": {"margin": 0.05, "all methods": {"on_each_member's_sign": {"agree": 3, "disagree": 0}, "on_each_pair's_order": {"agree": 3, "disagree": 0}}, "PBE0-D3(BJ) against ωB97M-V": {"on_each_member's_sign": {"agree": 3, "disagree": 0}, "on_each_pair's_order": {"agree": 3, "disagree": 0}, "mean_difference": 0.0767, "mean_absolute_difference_as_percent_of_the_mean_size": 0.8, "mean_absolute_difference_in_changes_between_members_as_percent_of_their_mean_size": 24.6}, "r²SCAN-D4 against ωB97M-V": {"on_each_member's_sign": {"agree": 3, "disagree": 0}, "on_each_pair's_order": {"agree": 3, "disagree": 0}, "mean_difference": 0.14, "mean_absolute_difference_as_percent_of_the_mean_size": 1.3, "mean_absolute_difference_in_changes_between_members_as_percent_of_their_mean_size": 34.4}, "B2GP-PLYP-D3(BJ) against ωB97M-V": {"on_each_member's_sign": {"agree": 3, "disagree": 0}, "on_each_pair's_order": {"agree": 3, "disagree": 0}, "mean_difference": -0.0667, "mean_absolute_difference_as_percent_of_the_mean_size": 0.6, "mean_absolute_difference_in_changes_between_members_as_percent_of_their_mean_size": 13.1}, "CCSD(T) against ωB97M-V": {"on_each_member's_sign": {"agree": 3, "disagree": 0}, "on_each_pair's_order": {"agree": 3, "disagree": 0}, "mean_difference": -0.02, "mean_absolute_difference_as_percent_of_the_mean_size": 0.3, "mean_absolute_difference_in_changes_between_members_as_percent_of_their_mean_size": 13.1}}}, {"quantity": "the threshold at 0 K of dissociative attachment, with the electron on what remains, in eV"}]}